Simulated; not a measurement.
{"material": "amorphous Si₇₃Ba₂₇ oxynitride with 11% N", "family": "silicate glasses and oxynitrides", "design": {"base": "Si", "second": "Ba", "second_percent": 27, "third": null, "third_percent": 0, "fourth": null, "fourth_percent": 0, "nitrogen": 11}, "nominal_atomic_percent": {"Ba": 10.23, "N": 6.83, "O": 55.29, "Si": 27.65}, "method": "The learned potential PET-MAD-S 1.6 cooled 6 melts of about 98 atoms (starting temperature 3900 to 4300 K) at 86 to 95 K/ps, with its pressure corrected to DFT's, to 45% of their starting temperature, and then to 300 K in a few ps. r²SCAN+rVV10 then relaxed each glass's atoms and volume at 0 K. Springs kept the hot anions from pairing. So fast a quench leaves more disorder than a real glass has, and the composition may really crystallise or unmix. VASP then calculated the cells in r²SCAN+rVV10 at one k-point, without spin. A cell counts as relaxed if no force is over 0.15 eV/Å. A learned potential proposes how the ions follow a strain or a field, and directions in which it slides are pinned. That can leave one cell's modulus a fifth too high. The moduli are Voigt's averages, an upper bound. Neighbours are counted within 1.32 times the cation's usual distance to its three nearest anions, and their means are over the cations. The mean bond length averages each kind of bond's median. The formation energy is from the elements' crystals and molecules, whose runs had their own cutoff and k-meshes, with no correction. The electrons' responses are plain r²SCAN's. The spectrum is of independent electrons on a finer mesh, with the empty bands raised by HSE06's shift. Tauc's line is fitted where α is 30,000 to 200,000 per cm, and no gap is given where it ends well below the cells' lowest transitions. The index is at 633 nm, from ε∞ in a finite field, with that spectrum's dispersion.", "check_against_measurements": {"summary": "Against measurements on dense films and bulk glasses of oxides and oxynitrides, this method's mean error, and its root-mean-square error in a change, were: density 1% low and 5% (45 cases); Young's modulus 18% low and 21% (29 cases); index 1% high and 3% (34 cases); dielectric constant κ 3% low and 37% (76 cases); Tauc gap 13% low and 23% (31 cases, and 1 with no value). Over amorphous materials of all sorts, they were 1% high and 2% for 50 bond lengths, and 1% high and 13% for 53 coordination numbers. No formation energy or thermal conductivity was compared.", "properties": {"density": {"bar": "met", "least_change_taken_as_resolved": "12%"}, "Young's modulus": {"bar": "missed, with an error in a change of 21% (23% among films), against a bar of 11% and 64% for predicting no change", "least_change_taken_as_resolved": "26%"}, "refractive index": {"bar": "missed, with an error in a change of 4.1% among films, against a bar of 3.5% and 19% for predicting no change", "least_change_taken_as_resolved": "7%"}, "dielectric constant κ": {"bar": "missed, with an error in a change of 37% (45% among films), against a bar of 15% and 90% for predicting no change", "least_change_taken_as_resolved": "57%"}, "Tauc gap": {"bar": "missed, with an error in a change of 23%, against a bar of 9% and 39% for predicting no change", "least_change_taken_as_resolved": "26%"}, "mean bond length": {"bar": "missed, with an error in a change of 2.7% among films, against a bar of 2% and 22% for predicting no change", "least_change_taken_as_resolved": "4%"}, "mean coordination number": {"bar": "missed, with an error in a change of 13% (15% among films), against a bar of 10% and 69% for predicting no change", "least_change_taken_as_resolved": "17%"}}}, "density_g_per_cm3": {"mean": 3.5, "standard_error": 0.03, "cells": 6}, "youngs_modulus_gpa": {"mean": 64.122, "standard_error": 1.614, "cells": 6}, "refractive_index": {"mean": 1.647, "standard_error": 0.004, "cells": 4}, "static_dielectric_constant": {"mean": 8.53, "standard_error": 0.178, "cells": 4}, "tauc_gap_ev": {"mean": 5.647, "standard_error": 0.162, "cells": 4}, "mean_coordination": {"mean": 4.928, "standard_error": 0.058, "cells": 6}, "mean_bond_length_angstrom": {"mean": 2.136, "standard_error": 0.016, "cells": 6}, "formation_energy_ev_per_atom": {"mean": -2.876, "standard_error": 0.018, "cells": 6}, "reuss_lower_bound_on_youngs_modulus_gpa": 55.327, "neighbours": {"Ba": {"N": {"number": 0.75, "median_distance_angstrom": 2.917}, "O": {"number": 6.683, "median_distance_angstrom": 2.849}}, "N": {"Ba": {"number": 1.125, "median_distance_angstrom": 2.917}, "Si": {"number": 2.375, "median_distance_angstrom": 1.69}}, "O": {"Ba": {"number": 1.23, "median_distance_angstrom": 2.849}, "Si": {"number": 1.712, "median_distance_angstrom": 1.636}}, "Si": {"N": {"number": 0.583, "median_distance_angstrom": 1.69}, "O": {"number": 3.423, "median_distance_angstrom": 1.636}}}, "spectrum": {"note": "Near and below the gap it includes the defect states that so fast a quench leaves.", "photon_energy_ev": [4.6, 5.1, 5.6, 6.1, 6.6, 7.1, 7.6, 8.1, 8.6], "epsilon_2": [0.002, 0.007, 0.041, 0.113, 0.229, 0.46, 0.749, 1.12, 1.585]}, "notes_on_the_results": {"remarks": ["HSE06's highest filled and lowest empty levels at Γ, which may be a defect's, lie 5.06, 3.94, 5.42, 4.43 eV apart in the cells. It puts the six levels on each side of the gap 0.97 eV further apart, on average, than r²SCAN does.", "Tauc's line is fitted to the cells' mean r²SCAN spectrum of independent electrons, raised by that much, where α is 30,000 to 200,000 cm⁻¹. α first reaches 10,000 cm⁻¹ at 5.80 eV and 100,000 cm⁻¹ at 7.25 eV.", "The cells' own indices are 1.646, 1.644, 1.658, 1.640, and those cells' mean density is 3.511 g/cm³."]}, "run_times": ["melt and quench on the learned potential PET-MAD-S 1.6 (with VASP's single points, to correct its pressure), 6 runs (95 to 100 atoms): 5,573 to 8,802 s each on 4 vCPUs (AMD EPYC).", "r²SCAN+rVV10 relaxation in VASP, 6 runs (95 to 100 atoms): 239 to 996 s each on 16 vCPUs (AMD EPYC, Intel Xeon).", "r²SCAN response to a field in VASP, 4 runs (95 to 100 atoms): 815 to 1,051 s each on 16 vCPUs (AMD EPYC, Intel Xeon).", "r²SCAN+rVV10 force constants in VASP, 4 runs (95 to 100 atoms): 675 to 1,206 s each on 16 vCPUs (AMD EPYC, Intel Xeon).", "r²SCAN+rVV10 elastic constants in VASP, 6 runs (95 to 100 atoms): 532 to 998 s each on 16 vCPUs (AMD EPYC, Intel Xeon).", "HSE06 levels in VASP, 4 runs (95 to 100 atoms): 106 to 241 s each on 16 vCPUs (AMD EPYC).", "r²SCAN optical spectrum in VASP, 4 runs (95 to 100 atoms): 305 to 662 s each on 16 vCPUs (AMD EPYC, Intel Xeon)."]}